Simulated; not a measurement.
{"formula": "LaPdGa11", "space_group": "C2/m", "property": "Bader charges", "method": {"name": "r²SCAN, with Bader's analysis of the density", "program": "our DFT code", "known_error": "In our tests on over 100 crystals, our DFT code's and VASP's mean charges of an element differed by 0.01 e in the median, and by about 0.3 e at most, in perchlorates, where our DFT code's match a calculation with all the electrons."}, "notes": ["Sites are numbered by element in the order of the structure's list, and are given only where an element's atoms differ by 0.05 e or more.", "A Bader charge is not an oxidation state: in a salt it's usually smaller, and in an alloy it also counts how the atoms share the space.", "Our own script averages the atoms' charges, and gives any maximum of the density on a bond between two like atoms of a non-metal or metalloid to those atoms.", "Electrons between the atoms, as in an electride, count as an atom's unless the density has a maximum there."], "values": {"mean_charges_e": {"La": 1.48, "Pd": -0.74, "Ga": -0.07}, "charges_of_unlike_sites_e": {"Ga1": 0.03, "Ga2": -0.13, "Ga3": -0.15, "Ga4": 0.02}, "mean_basin_volumes_Å3": {"La": 23.6, "Pd": 18.8, "Ga": 17.9}}, "structure": {"cell": {"a": 5.174, "b": 12.279, "c": 7.896, "beta": 107.73}, "sites": [["La", "2a", 0, 0, 0], ["Pd", "2d", 0, 0.5, 0.5], ["Ga", "2c", 0, 0, 0.5], ["Ga", "4e", 0.25, 0.25, 0], ["Ga", "8j", 0.1214, 0.3898, 0.2338], ["Ga", "8j", 0.1973, 0.1768, 0.3651]], "relaxed_in": "r²SCAN", "starting_structure": "a calculated one from the Alexandria database"}, "ground_state": {"method": "r²SCAN", "program": "our DFT code", "energy_above_hull_meV_per_atom": 143, "magnetic_order": "none"}, "run_times": {"this_property": ["Our DFT code, r²SCAN single point with Bader charges (13 atoms, 375 k-points): 31 s on 16 vCPUs (Intel Xeon)."]}}